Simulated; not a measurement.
{"formula": "SbSCl9", "space_group": "R-3m", "property": "Mössbauer parameters", "of": {"nucleus": "121Sb"}, "method": {"name": "r²SCAN+rVV10", "program": "dft", "known_error": "In our tests its isomer shifts missed 16 measured ones by 0.5 mm/s on average, and its quadrupole couplings missed 83 measured ones of various elements, three of them Sb's, by 10% in the median."}, "notes": ["The parameters are for atoms at rest. Velocities are for the γ ray of 37.13 keV. The coupling is eQVzz, for the ground level's tabulated quadrupole moment Q of −543 mb (Stone, IAEA, INDC(NDS)-0833, 2021). A site's number counts its element's sites in the structure's order.", "The isomer shift is against InSb, from the density at the nucleus by a straight line that is fitted to the measured shifts of 16 sites. In our tests that line put InSb itself at +0.47 mm/s, and not at zero. How well it ranks similar crystals hasn't been tested.", "Spin–orbit coupling is left out, which can move the gradients at and beside Sb. In our tests it moved some heavy elements' by next to nothing, and Bi's in Bi₂Se₃ by over half.", "The remaining notes are on the crystal's structure and ground state.", "In a crystal of molecules, the gap in r²SCAN+rVV10 was typically 35 to 45% narrower than by G₀W₀ in our tests."], "values": {"sites": {"Sb1": {"isomer_shift_mm_per_s": 4.48, "quadrupole_coupling_mm_per_s": 0.33, "Vzz_1e21_V_per_m2": -0.76, "asymmetry": 0, "Vzz_axis": "along c"}, "Sb2": {"isomer_shift_mm_per_s": 4.86, "quadrupole_coupling_mm_per_s": -0.05, "Vzz_1e21_V_per_m2": 0.117, "asymmetry": 0, "Vzz_axis": "along c"}}, "mean_isomer_shift_mm_per_s": 4.67}, "structure": {"cell": {"a": 10.504, "c": 18.16}, "sites": [["Sb", "3a", 0, 0, 0], ["Sb", "3b", 0, 0, 0.5], ["S", "6c", 0, 0, 0.2075], ["Cl", "18h", 0.0994, 0.9006, 0.746], ["Cl", "18h", 0.108, 0.892, 0.0754], ["Cl", "18h", 0.1074, 0.8926, 0.4242]], "relaxed_in": "r²SCAN+rVV10", "starting_structure": "a calculated one from the Materials Project"}, "ground_state": {"method": "r²SCAN+rVV10", "program": "dft", "energy_above_hull_meV_per_atom": 0, "magnetic_order": "none"}, "notes_on_the_results": {"notes": ["By Löwdin's projections, Sb1's valence shell holds 1.28 s and 2.19 p electrons, of which the p orbital along the axis of Vzz holds 0.74 electrons, and the two across it 0.73 each on average; Sb2's valence shell holds 1.26 s and 2.16 p electrons, of which the p orbital along the axis of Vzz holds 0.72 electrons, and the two across it 0.72 each on average. These counts move charge from anions to cations, so they compare only between sites with like neighbours, and to about 0.03 electron. In our tests an imbalance of under 0.2 electron followed the gradient poorly. In a few test crystals an s electron was worth about −19 mm/s of shift, and a p electron +1."]}, "run_times": {"this_property": ["r²SCAN+rVV10 single point with electric field gradients (22 atoms, 72 k-points): 10 s on 16 vCPUs (AMD EPYC).", "r²SCAN+rVV10 single point (22 atoms, 72 k-points): 14 s on 16 vCPUs (AMD EPYC).", "Together these used 6.4 vCPU-minutes."]}}